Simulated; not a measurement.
{"material": "amorphous Hf₈₉La₁₁ oxynitride with 5% N", "nominal_atomic_percent": {"Hf": 30.72, "La": 3.8, "N": 3.27, "O": 62.21}, "how_its_cells_were_made": "The learned potential PET-MAD-S 1.6 cooled 6 melts of about 100 atoms (starting temperature 4400 to 4500 K) at 97 to 99 K/ps, with its pressure corrected to DFT's, to 45% of their starting temperature, and then to 300 K in a few ps. VASP, in r²SCAN+rVV10 without spin, then relaxed each glass's atoms and volume at 0 K. Springs kept the hot anions from pairing. So fast a quench leaves more disorder than a real glass has, and the composition may really crystallise or unmix.", "cell": "Number 3 of 6. One cell's values scatter about the glass's.", "atoms_in_the_cell": {"Hf": 30, "La": 5, "N": 3, "O": 63}, "structure": {"method": "A learned potential's quench, last relaxed in r²SCAN+rVV10 by our DFT code.", "cubic_cell_side_angstrom": 10.814, "positions_angstrom": {"Hf": [[6.65, 3.43, 2.42], [0.29, 7.9, 4.11], [8.77, 2.16, 10.71], [9.51, 5.99, 2.01], [3.81, 5.65, 10.18], [6.02, 5.86, 4.76], [1.71, 7.35, 8.67], [5.52, 2.09, 10.02], [9.36, 10.12, 2.13], [6.2, 10.16, 0.08], [6.03, 7.5, 1.56], [9.13, 4.56, 4.83], [1.03, 8.32, 0.78], [2.54, 2.8, 8.38], [5.11, 0.47, 6.99], [7.93, 1.05, 5.28], [8.72, 8.16, 10.36], [7.94, 8.47, 4.78], [6.58, 3.38, 7.24], [5.44, 0.05, 3.33], [2.23, 10.58, 3.09], [0.63, 4.81, 10.34], [0.37, 2.5, 2.61], [3.34, 2.47, 1.37], [7.64, 4.95, 9.86], [3.3, 8.46, 5.53], [1.16, 0.66, 6.13], [1.54, 5.18, 6.62], [8.91, 10.29, 7.93], [9.18, 6.77, 7.33]], "La": [[3.74, 2.99, 4.96], [5.79, 7.76, 8.09], [2.56, 5.66, 2.69], [9.92, 2.89, 7.77], [2.83, 10.68, 10.06]], "N": [[7.23, 2.92, 9.23], [2.57, 4.91, 8.45], [9.88, 0.67, 6.42]], "O": [[9.43, 0.98, 9.24], [7.89, 6.86, 9.01], [6.92, 1.63, 3.28], [1.84, 6.6, 10.67], [4.28, 9.43, 7.08], [9.54, 4.01, 9.9], [5.49, 4.69, 6.29], [10.78, 4.3, 1.5], [3.38, 1.01, 6.05], [3.4, 2.22, 10.12], [0.62, 6.97, 2.19], [7.28, 0.52, 7.17], [9.8, 2.92, 3.94], [5.2, 4.46, 3.48], [1.49, 9.68, 5.26], [0.42, 9.56, 2.79], [7.13, 1.14, 0.34], [5.64, 5.24, 9.52], [7.76, 8.58, 6.81], [1.75, 1.17, 1.46], [2.24, 3.36, 2.89], [3.69, 7.33, 9.04], [1.43, 3.03, 6.59], [9.87, 7.92, 5.67], [4.87, 7.22, 5.66], [7.86, 6.27, 5.57], [9.82, 8.48, 8.5], [7.8, 4.94, 3.31], [5.57, 9.46, 1.98], [8.07, 4.85, 7.78], [10.31, 5.07, 6.39], [2.62, 4.32, 0.51], [7.82, 9.25, 1.14], [0.15, 6.02, 8.51], [8.7, 10.3, 4.04], [5.73, 8.23, 10.5], [2.29, 7.57, 3.99], [1.4, 8.99, 9.65], [1.92, 7.28, 6.66], [4.77, 2.44, 7.99], [3.9, 1.37, 3.12], [10.19, 9.35, 0.41], [1.79, 0.82, 8.1], [8.18, 3.02, 5.95], [5.25, 3.24, 0.98], [9.74, 1.28, 1.58], [1.18, 1.24, 4.1], [10.43, 5.77, 3.92], [5.22, 0.16, 9.13], [9.2, 7.92, 3.05], [7.68, 6.53, 0.85], [6.41, 10.23, 4.98], [10.07, 6.62, 0.14], [5.91, 1.95, 5.71], [6.52, 7.51, 3.57], [7.61, 9.64, 9.41], [4.45, 6.36, 1.29], [7.92, 3.84, 0.95], [2.65, 5.05, 5.05], [2.57, 9.42, 1.36], [0.9, 3.0, 9.49], [3.85, 9.78, 4.04], [4.66, 0.68, 0.74]]}}, "density": {"method": "The volume that VASP's r²SCAN+rVV10 gave after the learned potential's quench.", "known_error": "It was 4% from the measured density (root mean square) in 45 oxide glasses and dense films.", "g_per_cm3": 9.32}, "thermal_conductivity": {"method": "Calculated by the harmonic theory of Allen and Feldman, in r²SCAN+rVV10 without spin, by our plane-wave PAW DFT code. That relaxed the cell's atoms again at its volume, to 0.003 eV/Å, and found its force constants by perturbation theory, at 500 eV and Γ. They were interpolated to 4×4×4 wavevectors, with the long-ranged forces of the Born charges. A mode's diffusivity sums its couplings to the others by the heat flux, and we gave that sum's delta function a Gaussian's standard deviation of 1.1 meV, which is four spacings of the lower half of the modes. The modes have Bose–Einstein statistics, and the structure is frozen at every temperature. Anharmonicity, the long free paths of sound waves, any electrons' heat and a film's interfaces are left out.", "known_error": "It usually reads low, and it failed its check on films. For about 55 bulk oxide glasses at room temperature, it gave a median 0.8 of the measured value, and 0.65 to 1.1 for eight in ten. About a quarter of those were measured as diffusivities, which we multiplied by our own heat capacities. For 19 oxide and nitride films the median was 0.8 too, but that range was 0.5 to 1.6, and it predicted the changes between one laboratory's films no better than assuming none. In–Zn and In–Ga–Zn oxides read 0.45 to 0.75, and no oxide of Hf or Zr could be checked. Other temperatures are nearly unchecked, and the cold values can be much lower still, as Si₃N₄'s was at 100 K.", "cautions": ["Some of these results are doubtful; see the notes after them."], "at_300_k_w_per_m_k": 0.865, "along_x_y_and_z_at_300_k_w_per_m_k": [0.824, 0.869, 0.903], "by_temperature_w_per_m_k": {"100 K": 0.434, "150 K": 0.595, "200 K": 0.717, "250 K": 0.804, "300 K": 0.865, "400 K": 0.941, "500 K": 0.983, "600 K": 1.01}, "notes_on_the_results": {"cautions": ["In this cell, some interpolated modes away from Γ are imaginary, and are left out."]}}, "dielectric_response": {"method": "Perturbation theory in r²SCAN+rVV10 by our DFT code, on a shifted 2×2×2 mesh, with the ions' part from the harmonic modes at Γ. One soft mode can dominate that part in a cell.", "known_error": "These weren't themselves checked against measurements. In 356 oxide cells both constants were a median 2% above those of a method in VASP, whose static constant erred by about 25% against measured oxides. That one was 1.6 to 1.8 times too high for five of nine films with much La or Zr, and only 0.4 to 0.6 of the four highest measured constants, those of Nb₂O₅, SrTa₂O₆, LaLuO₃ and a bismuth borate.", "electronic_dielectric_constant": 4.66, "static_dielectric_constant": 29.7, "mean_born_charges_e": {"Hf": 4.99, "La": 4.33, "N": -3.13, "O": -2.57}}, "run_times": ["r²SCAN+rVV10 relaxation, perturbation theory with a field and Allen–Feldman sums in our DFT code (101 atoms): 832 s on 16 vCPUs (AMD EPYC)."]}